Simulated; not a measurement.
{"formula": "RhPt2Bi4", "space_group": "C2/m", "property": "Bader charges", "method": {"name": "r²SCAN, with Bader's analysis of the density", "program": "our DFT code", "known_error": "In our tests on over 100 crystals, our DFT code's and VASP's mean charges of an element differed by 0.01 e in the median, and by about 0.3 e at most, in perchlorates, where our DFT code's match a calculation with all the electrons."}, "notes": ["A Bader charge is not an oxidation state: in a salt it's usually smaller, and in an alloy it also counts how the atoms share the space.", "Our own script averages the atoms' charges, and gives any maximum of the density on a bond between two like atoms of a non-metal or metalloid to those atoms.", "Electrons between the atoms, as in an electride, count as an atom's unless the density has a maximum there.", "The values leave out spin–orbit coupling."], "structure": {"cell": {"a": 13.268, "b": 4.18, "c": 7.127, "beta": 120.86}, "sites": [["Rh", "2a", 0, 0, 0], ["Pt", "4i", 0.2541, 0, 0.2676], ["Bi", "4i", 0.1175, 0, 0.459], ["Bi", "4i", 0.374, 0, 0.0368]], "relaxed_in": "r²SCAN", "starting_structure": "a calculated one from the Alexandria database"}, "values": {"mean_charges_e": {"Rh": -0.42, "Pt": -0.83, "Bi": 0.52}, "mean_basin_volumes_Å3": {"Rh": 19.0, "Pt": 23.6, "Bi": 25.9}}, "ground_state": {"method": "r²SCAN", "program": "our DFT code", "energy_above_hull_meV_per_atom": 0, "magnetic_order": "none"}, "run_times": {"this_property": ["Our DFT code, r²SCAN single point with Bader charges (7 atoms, 540 k-points): 11 s on 16 vCPUs (AMD EPYC)."]}}